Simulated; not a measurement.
{"property": "core-level binding energies and their shifts (XPS)", "surface": "Ge(100)-(2×1), with one H on each dimer atom", "species": "MoO2Cl2 (dichlorodioxomolybdenum), after a reaction on the surface. Its Mo is bonded to 1 Ge of the surface; 1 of its O is bonded to 1 Ge of the surface. It has gone into one of the slab's bonds. Within the slab 1 Ge–Ge bond opened.", "structure_from": "r²SCAN+rVV10 in our DFT code relaxed it, after a search with a learned potential. That search was for the whole adsorbate and met this product on the way, so other products may lie lower, and the barrier to it wasn't calculated. In that functional it lies at -0.50 eV from the clean slab and the free adsorbate.", "series": ["Core levels of the products of the adsorption of compounds of Mo on Ge(100)-(2×1), with one H on each dimer atom, changing the ligands", "Core levels of the products of the adsorption of MoO2Cl2 on H-ended (100) faces, changing the semiconductor", "Core levels of the products of the adsorption of MoO2Cl2 on H-ended Ge, changing the face", "Core levels of the products of the adsorption of MoO2Cl2 on Ge(100), changing how the surface is ended"], "slab": "The slab was cut from the bulk crystal, with 7 atomic layers and an H-capped back. The lowest 2 layers and their H are held. Here its cell has 56 Ge, 24 H, Mo, 2 O and 2 Cl in all, on 1.28 nm², which makes 0.78 of the added species per nm².", "definition": "A binding energy is the energy that takes one electron out of that atom's core shell, with the other electrons relaxed and the nuclei held, as in the main line of an X-ray photoelectron spectrum (XPS). It counts from the clean face's vacuum level, with the substrate's own lines held where they are on the clean face, as spectra are aligned in practice. A measured spectrum counts from the sample's Fermi level, and so lies several eV lower, so it's the distances between the lines here, the substrate's included, that compare with one. A shift is this line less the other, so that a positive one is a higher binding energy. Its initial-state part is the change in the depth of the shell's Kohn–Sham level without a hole, and its final-state part is the rest, which is negative where the hole is better screened. Satellites, multiplets and vibrations are left out.", "method": "Plane-wave PAW DFT in VASP 6.6.1, in r²SCAN, HSE06 and PBEsol, all on that one structure, with a cutoff of 450 eV, real-space projectors, Gaussian smearing of 0.05 eV, a shifted 2×2 mesh, and the Coulomb kernel cut off across the vacuum. The PAW files are Ge_d, H, Mo_sv, O and Cl_GW. Each energy is the difference of two self-consistent total energies, with and without the hole (ΔSCF). The hole is spherical and has no spin, and the rest of the core is frozen. The runs have no spin. The electron leaves the slab. Our own classical correction turns the thin slab, with a hole in every cell, into a thick solid with one hole. It treats the hole as a charge in a layered dielectric (after Komsa and Pasquarello, Phys. Rev. Lett. 110, 095505, 2013), whose permittivity is the slab's own answer to a field in r²SCAN. With a hole the bands' fillings are held, with few or no empty bands, so VASP's warnings of too few bands and of their order are expected. The energy is minimised until a step gains under 3 meV, or for at most 16 steps (twice, if those still gain over 30), in PBEsol from the ground state's orbitals, and then in each other functional from the last one's. That aims at the state which grows out of the ground state, though where the hole pulls an empty level down, electrons can drift into it. Ge's 3d shell is in the valence, so a hole in its 3p shell stands in for one in 3d. HSE06 took one point of that mesh, plus r²SCAN's change from there to the whole mesh. Charges are Bader's, from critic2, and count the hole's own. They're only a rough guide to a shift, since a hole makes its atom's basin swell, and the border between two atoms of one element moves easily. So a species' gain of Bader electrons overstates what the hole draws from the slab, most of all where its atom is bonded to the surface. A bond here is a distance within about 0.4 Å of the sum of two covalent radii.", "scale": "", "known_errors": "Our lab check was on bare and ended faces of Si, Ge, diamond and SiC, small organic molecules on Si and Ge, and bare III–V faces. r²SCAN missed 31 measured shifts between two lines of one element in one sample by 0.12 eV on average, or 25% of their mean size (HSE06 by 0.12 eV and PBEsol by 0.14 eV), and by 0.6 at most, and had the right sign in 24 of the 25 of 0.2 eV or more. It missed 6 distances between lines of unlike elements by 0.17 eV on average, or 0.06% (HSE06 by 0.16 eV and PBEsol by 0.24 eV), and by 0.3 at most. In a change of those from one species or surface to another it missed by 0.23 eV, or 25% of the changes' mean size. That met our own marks. It had no case like this one, with such a species on this sort of substrate, so these values' errors may be larger. A transition metal's own line in a compound is less sure: r²SCAN missed 6 measured shifts of Ti, Cr, Fe and Co between gases by 0.45 eV on average, or 18% (HSE06 by 0.30 eV). The scale of Mo is set in a metallic crystal, and carries over to other materials less well. On such scales r²SCAN's binding energies of gases were off from measurements by -0.1 to +0.1 eV for Sn, -1.2 to -0.3 eV for Ti, -1.1 to -0.3 eV for Cr, +0.3 to +0.4 eV for Fe and +0.2 to +0.9 eV for Co (at most 0.3%), and no other element was tested. A distance between such a line and another element's has that error too, and shifts between like compounds should be surer. On the molecules by which we chose the PAW files, r²SCAN's shifts differed on average from those of all-electron PySCF, whose whole core relaxes, by 0.17 eV for Mo (3%; 4 molecules; 0.04 eV in the final-state part alone), 0.03 eV for O (2%; 8 molecules; 0.05 eV in the final-state part alone), 0.09 eV for Cl (3%; 7 molecules; 0.03 eV in the final-state part alone) and 0.04 eV for Ge (1%; 5 molecules; 0.10 eV in the final-state part alone). In tests on a few insulators and semiconductors, a line moved by 0.03 eV on average and 0.16 at most with the holes twice as far apart, at the same coverage (21 holes, in PBEsol); by 0.03 eV on average and 0.10 at most with a thicker slab (9 holes, in PBEsol); by 0.01 eV on average and 0.08 at most with a finer k-mesh (15 holes, in PBEsol); by 0.03 eV on average and 0.13 at most with a cutoff of 600 eV and exact projectors (9 holes, in r²SCAN). No shift of a surface species from a free molecule was checked against measurements, and such a one also has the error of the face's vacuum level. The lines are for this coverage, and include the field of the species in the other cells. In three PBEsol tests outside metals, a quarter of the coverage moved a line by 0.14 to 0.37 eV, or 14 to 27% of the species' change to the vacuum level. A line also depends on its structure: bonds 0.02 Å shorter moved one molecule's Hf 4f by 0.22 eV.", "substrate": {"about": "Its own lines are of a hole on one atom near the clean slab's middle, which is only 4 Å under its outermost atoms, moved by their initial-state shifts to the mean of that element's atoms there.", "binding_energy_eV": {"Ge 3d5/2": {"r²SCAN": 33.66, "HSE06": 33.71, "PBEsol": 33.7}}, "standard_deviation_of_those_atoms'_levels_in_r²SCAN_eV": {"Ge": 0.12}, "electronic_permittivity_in_the_slab's_middle_in_r²SCAN": 14.6, "change_of_the_vacuum_level_from_the_clean_face's_in_r²SCAN_eV": 0.73}, "lines": [{"line": "Mo 3d5/2", "atom": "Mo1", "which_is": "Mo in Cl2MoO2, bonded to 2 O and 2 Cl, and to Ge of the surface", "atoms_like_it_with_itself": 1, "bond_lengths_ang": {"O": [1.67, 1.81], "Cl": [2.31, 2.35], "surface Ge": [2.64]}, "height_over_the_clean_face's_outermost_heavy_atom_ang": 2.3, "doubt": "Its energy was slow to settle, probably as electrons drifted into a level that the hole pulls down. So every functional's value may include some or all of that transfer, and a measured line may be split, or lie higher. ", "binding_energy_eV": {"r²SCAN": 235.63, "HSE06": 236.13, "PBEsol": 235.32}, "shifts": [{"from": "free MoO2Cl2's Mo bonded to 2 O and 2 Cl", "eV": {"r²SCAN": -3.99, "HSE06": -4.14, "PBEsol": -3.83}, "initial-state_part_in_r²SCAN_eV": -0.83, "final-state_part_in_r²SCAN_eV": -3.16}], "in_r²SCAN": {"bader_charge_without_and_with_the_hole_e": [2.17, 1.76], "species'_gain_of_bader_electrons_with_the_hole": 0.79, "correction_for_the_hole's_images_already_included_eV": 2.4}}, {"line": "O 1s", "atom": "O2", "which_is": "O in Cl2MoO2, bonded to Mo, and to Ge of the surface", "atoms_like_it_with_itself": 1, "bond_lengths_ang": {"Mo": [1.81], "surface Ge": [1.84]}, "height_over_the_clean_face's_outermost_heavy_atom_ang": 1.2, "doubt": "Its energy was slow to settle, probably as electrons drifted into a level that the hole pulls down. So every functional's value may include some or all of that transfer, and a measured line may be split, or lie higher. ", "binding_energy_eV": {"r²SCAN": 535.73, "HSE06": 535.69, "PBEsol": 535.84}, "shifts": [{"from": "free MoO2Cl2's O bonded to Mo", "eV": {"r²SCAN": -2.66, "HSE06": -2.75, "PBEsol": -2.62}, "initial-state_part_in_r²SCAN_eV": -0.53, "final-state_part_in_r²SCAN_eV": -2.13}], "in_r²SCAN": {"bader_charge_without_and_with_the_hole_e": [-1.09, -0.72], "species'_gain_of_bader_electrons_with_the_hole": 0.42, "correction_for_the_hole's_images_already_included_eV": 2.52}}, {"line": "Cl 2p3/2", "atom": "Cl3", "which_is": "Cl in Cl2MoO2, bonded to Mo", "atoms_like_it_with_itself": 2, "bond_lengths_ang": {"Mo": [2.35]}, "height_over_the_clean_face's_outermost_heavy_atom_ang": 2.8, "doubt": "Its energy was slow to settle, probably as electrons drifted into a level that the hole pulls down. So every functional's value may include some or all of that transfer, and a measured line may be split, or lie higher. ", "binding_energy_eV": {"r²SCAN": 202.83, "HSE06": 202.84, "PBEsol": 202.89}, "shifts": [{"from": "free MoO2Cl2's Cl bonded to Mo", "eV": {"r²SCAN": -3.71, "HSE06": -3.75, "PBEsol": -3.68}, "initial-state_part_in_r²SCAN_eV": -1.64, "final-state_part_in_r²SCAN_eV": -2.07}], "in_r²SCAN": {"bader_charge_without_and_with_the_hole_e": [-0.54, 0.06], "species'_gain_of_bader_electrons_with_the_hole": 0.34, "range_of_the_like_atoms'_initial-state_shifts_from_this_one_eV": [0.0, 0.18], "correction_for_the_hole's_images_already_included_eV": 2.65}}, {"line": "O 1s", "atom": "O4", "which_is": "O in Cl2MoO2, bonded to Mo", "atoms_like_it_with_itself": 1, "bond_lengths_ang": {"Mo": [1.67]}, "height_over_the_clean_face's_outermost_heavy_atom_ang": 3.2, "doubt": "Its energy was slow to settle, probably as electrons drifted into a level that the hole pulls down. So every functional's value may include some or all of that transfer, and a measured line may be split, or lie higher. ", "binding_energy_eV": {"r²SCAN": 535.53, "HSE06": 535.53, "PBEsol": 535.6}, "shifts": [{"from": "free MoO2Cl2's O bonded to Mo", "eV": {"r²SCAN": -2.86, "HSE06": -2.91, "PBEsol": -2.86}, "initial-state_part_in_r²SCAN_eV": -0.49, "final-state_part_in_r²SCAN_eV": -2.37}], "in_r²SCAN": {"bader_charge_without_and_with_the_hole_e": [-0.74, -0.51], "species'_gain_of_bader_electrons_with_the_hole": 0.52, "correction_for_the_hole's_images_already_included_eV": 2.55}}, {"line": "Ge 3d5/2", "atom": "Ge5", "which_is": "surface Ge bonded to H and 2 Ge, and to Mo of the species", "atoms_like_it_with_itself": 1, "bond_lengths_ang": {"H": [1.54], "Ge": [2.45, 2.45], "species Mo": [2.64]}, "height_over_the_clean_face's_outermost_heavy_atom_ang": 0.1, "binding_energy_eV": {"r²SCAN": 33.62, "HSE06": 33.72, "PBEsol": 33.64}, "shifts": [{"from": "the substrate's own line", "eV": {"r²SCAN": -0.04, "HSE06": 0.02, "PBEsol": -0.07}, "initial-state_part_in_r²SCAN_eV": -0.23, "final-state_part_in_r²SCAN_eV": 0.19}], "in_r²SCAN": {"bader_charge_without_and_with_the_hole_e": [0.3, 0.03], "correction_for_the_hole's_images_already_included_eV": 2.37}}, {"line": "Ge 3d5/2", "atom": "Ge6", "which_is": "surface Ge bonded to H and 2 Ge, and to O of the species", "atoms_like_it_with_itself": 1, "bond_lengths_ang": {"H": [1.54], "Ge": [2.43, 2.44], "species O": [1.84]}, "height_over_the_clean_face's_outermost_heavy_atom_ang": 0.0, "binding_energy_eV": {"r²SCAN": 34.67, "HSE06": 34.73, "PBEsol": 34.63}, "shifts": [{"from": "the substrate's own line", "eV": {"r²SCAN": 1.01, "HSE06": 1.02, "PBEsol": 0.93}, "initial-state_part_in_r²SCAN_eV": 0.59, "final-state_part_in_r²SCAN_eV": 0.42}], "in_r²SCAN": {"bader_charge_without_and_with_the_hole_e": [0.84, 0.74], "correction_for_the_hole's_images_already_included_eV": 2.32}}], "agreement_of_the_functionals": {"shifts_whose_sign_they_agree_on": 5, "shifts_whose_sign_they_disagree_on": 0, "other_shifts_within_0.1_eV_of_zero_in_one_or_more": 1, "their_mean_span": "0.12 eV, or 5% of the shifts' mean size"}, "clean_face's_top_atoms'_binding_energies_in_r²SCAN_eV": ["Ge bonded to H and 3 Ge, 0.0 Å deep: 33.81", "Ge bonded to 4 Ge, 1.3 Å deep: 33.65"], "structure": {"about": "In Å, with z along the outward normal. The atoms with lines are numbered, and the rest of the species and the slab's nearest atoms follow.", "cell_ang": [[11.313, 0.0, 0.0], [0.0, 11.313, 0.0], [0.0, 0.0, 23.0]], "atoms": ["Mo1 0.00 0.00 0.00", "O2 1.25 -0.72 -1.10", "Cl3 -2.25 0.52 0.45", "O4 0.78 1.21 0.85", "Ge5 -0.86 1.19 -2.19", "Ge6 2.15 -1.79 -2.30", "Cl -0.39 -1.99 1.11", "H -1.91 2.28 -1.90", "H 2.98 -2.62 -1.29", "Ge 3.53 -0.28 -3.62", "Ge 0.61 -3.18 -3.58", "Ge -2.09 -0.42 -3.55", "Ge 0.76 2.39 -3.57", "H -3.42 -1.98 -0.86", "H -0.87 -4.49 -0.86", "H 2.26 3.71 -0.87"]}, "run_times": ["the ground state of a slab in VASP, in PBEsol and then r²SCAN, with its answer to a field (85 atoms): 1,112 s on 16 vCPUs (AMD EPYC).", "the ground state of a slab in VASP, in PBEsol and then r²SCAN and then HSE06 (85 atoms): 2,243 s on 16 vCPUs (AMD EPYC).", "a core hole of a slab in VASP, in PBEsol and then r²SCAN, 6 runs (85 atoms): 415 to 1,055 s each on 16 vCPUs (AMD EPYC, Intel Xeon).", "a core hole of a slab in VASP, in PBEsol and then r²SCAN and then HSE06, 6 runs (85 atoms): 1,617 to 2,708 s each on 16 vCPUs (AMD EPYC).", "a core hole of a slab in VASP, in r²SCAN (85 atoms): 692 s on 16 vCPUs (AMD EPYC).", "a core hole of a slab in VASP, in r²SCAN and then HSE06 (85 atoms): 2,062 s on 16 vCPUs (Intel Xeon)."]}